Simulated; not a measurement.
{"series": "Cl in place of C at the dislocations of 4H-SiC", "what_changes": "the dislocation", "about": "These values are gathered from the members' own records, and the series may have further members that aren't given here. A pair of members is compared in the methods that have both. The methods disagree on it if two put it in opposite orders, each by more than any stated margin, and it's otherwise too close to tell if one is within that margin. Signs are counted likewise. A percentage is null where the mean size is within the margin. Agreement between methods doesn't show that they're right.", "quantities": [{"quantity": "the binding energy at the best place found, with the Fermi level at mid-gap unless a note says otherwise, in eV (positive for attraction)", "methods_and_checks": ["Plane-wave PAW DFT, on periodic arrays of dislocations 1 to 4 nm apart. r²SCAN relaxed the structures, and the other methods are single points. This kind of calculation missed its small check against measurements. In Si, r²SCAN binds neutral O 44% and neutral B 90% more strongly than measured, and neutral Au 53% more weakly, though measurements average over sites. A weaker check of sites, mostly against images of nitride alloys, passed with 9 of 10: in eight cases in GaN, AlN and diamond (four from one experiment) r²SCAN puts the solute on the observed side of the core, as its size alone would, and in GaN it picks the dislocation that gathers more Al, but not the one that gathers more Mg. Binding energies in other hosts, and the charge levels, are unchecked."], "members": [{"member": "basal 30° Shockley partial (C core)", "note": "Its charge is +1 at the core and +3 in the perfect crystal.", "r²SCAN": 3.97, "HSE06": 3.54, "dielectric-dependent r²SCAN hybrid": 3.9}, {"member": "basal 30° Shockley partial (Si core)", "note": "Its charge is +3 at the core and +3 in the perfect crystal.", "r²SCAN": 1.01, "HSE06": 0.96, "dielectric-dependent r²SCAN hybrid": 1.01}, {"member": "basal 90° Shockley partial (C core; double period)", "note": "Its charge is +1 at the core and +3 in the perfect crystal.", "r²SCAN": 3.05, "HSE06": 2.64, "dielectric-dependent r²SCAN hybrid": 2.96}, {"member": "basal 90° Shockley partial (C core; single period)", "note": "Its charge is +1 at the core and +3 in the perfect crystal. Its record lists doubts.", "r²SCAN": 3.25, "HSE06": 2.83, "dielectric-dependent r²SCAN hybrid": 3.16}, {"member": "basal 90° Shockley partial (Si core; double period)", "note": "Its charge is +3 at the core and +3 in the perfect crystal.", "r²SCAN": 1.51, "HSE06": 1.45, "dielectric-dependent r²SCAN hybrid": 1.54}, {"member": "basal 90° Shockley partial (Si core; single period)", "note": "Its charge is +1 at the core and +3 in the perfect crystal. Its record lists doubts.", "r²SCAN": 2.12, "HSE06": 1.7, "dielectric-dependent r²SCAN hybrid": 1.85}, {"member": "Frank partial of vacancy type (C core)", "note": "Its charge is +1 at the core and +3 in the perfect crystal. Its record lists doubts.", "r²SCAN": 4.41, "HSE06": 4.06, "dielectric-dependent r²SCAN hybrid": 4.39}, {"member": "Frank partial of vacancy type (Si core)", "note": "Its charge is +1 at the core and +3 in the perfect crystal. Its record lists doubts.", "r²SCAN": 3.21, "HSE06": 2.8, "dielectric-dependent r²SCAN hybrid": 2.99}, {"member": "threading edge (a-type) dislocation", "note": "Its charge is +1 at the core and +3 in the perfect crystal. In r²SCAN the clean cell would itself take up charge at that Fermi level, so the neutral line isn't the true reference there. Its record lists other doubts.", "r²SCAN": 6.16, "HSE06": 5.92, "dielectric-dependent r²SCAN hybrid": 6.12}], "agreement": {"margin": 0.03, "all methods": {"on_each_member's_sign": {"agree": 9, "disagree": 0}, "on_each_pair's_order": {"agree": 34, "disagree": 0, "too_close_to_tell": 2}}, "HSE06 against r²SCAN": {"on_each_member's_sign": {"agree": 9, "disagree": 0}, "on_each_pair's_order": {"agree": 35, "disagree": 0, "too_close_to_tell": 1}, "mean_difference": -0.31, "mean_absolute_difference_as_percent_of_the_mean_size": 9.7, "mean_absolute_difference_in_changes_between_members_as_percent_of_their_mean_size": 9.1}, "dielectric-dependent r²SCAN hybrid against r²SCAN": {"on_each_member's_sign": {"agree": 9, "disagree": 0}, "on_each_pair's_order": {"agree": 35, "disagree": 0, "too_close_to_tell": 1}, "mean_difference": -0.0856, "mean_absolute_difference_as_percent_of_the_mean_size": 2.9, "mean_absolute_difference_in_changes_between_members_as_percent_of_their_mean_size": 6.2}}}]}